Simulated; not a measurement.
{"formula": "Al5O6(BO3)", "space_group": "Cmc2_1", "property": "surface energy and band edges", "of": {"face": "(0 0 1)", "terminations": ["half a plane of Al, with 2 O at 0.12 Å and Al at 1.15 Å beneath it as cut", "2 O, with B at 0.50 Å, half a plane of Al at 0.79 Å and O at 1.49 Å beneath it as cut"]}, "method": {"name": "r²SCAN on a slab", "program": "dft"}, "notes": ["The cut isn't flat, but goes round some atoms.", "The cut breaks 16.4 Al–O (1.84 to 2.21 Å) bonds per nm², for the two new faces together.", "The slab's two sides differ, so its energy and stress are their means, and any pair of numbers is in the order of the terminations.", "The slab is bare and stoichiometric. A learned potential (PET-OMat) chose its cut.", "The remaining notes are on the crystal's structure and ground state.", "The gap in r²SCAN is typically 20 to 30% too narrow, by our tests."], "caution": "Some of these results are doubtful; see the notes after them.", "structure": {"cell": {"a": 5.678, "b": 14.997, "c": 7.698}, "sites": [["Al", "4a", 0, 0.0563, 0.0001], ["Al", "4a", 0, 0.2031, 0.3508], ["Al", "4a", 0, 0.2444, 0], ["Al", "8b", 0.248, 0.116, 0.6844], ["B", "4a", 0, 0.4847, 0.4623], ["O", "4a", 0, 0.0456, 0.6115], ["O", "4a", 0, 0.1478, 0.1473], ["O", "4a", 0, 0.1695, 0.8161], ["O", "4a", 0, 0.3088, 0.2489], ["O", "4a", 0, 0.4536, 0.0911], ["O", "8b", 0.2104, 0.4523, 0.398], ["O", "8b", 0.2428, 0.1903, 0.4843]], "relaxed_in": "r²SCAN", "starting_structure": "a calculated one from the Materials Project", "slab": {"atoms": 90, "thickness_A": 23.1, "surface_cell": {"a": 5.68, "b": 8.02, "gamma": 110.7}}}, "values": {"mean_surface_energy_J_per_m2": null, "ionisation_energy_eV": null, "electron_affinity_eV": null}, "ground_state": {"method": "r²SCAN", "program": "dft", "energy_above_hull_meV_per_atom": 0, "magnetic_order": "none"}, "notes_on_the_results": {"notes": ["As cut, the slab has an electric field inside, from a polar cut or from charge that passes between its sides, and it wasn't relaxed. Another termination of this face needn't have one. Such a field tilts a slab's levels, and makes its energy depend on its thickness. So its figures are unreliable, and none is given as a value."], "on_the_method": {"known_error": "None applies, since it gives no value."}}, "run_times": {"this_property": ["The learned potential PET-OMat, first guess at the structure, which DFT may not use (30 atoms): 11 s on 4 vCPUs (Intel Xeon).", "The learned potential PET-OMat, screening and relaxations of candidate slabs, 6 runs: from 2.3 min (at most 128 atoms, 1 face) to 15 min (at most 128 atoms, 12 faces) on 16 vCPUs, summing to 43 min.", "r²SCAN single point, 13 runs: from 21 s (60 atoms, 9 k-points, cell with vacuum) to 5.6 min (150 atoms, 40 k-points, cell with vacuum) on 16 vCPUs (AMD EPYC), summing to 19 min.", "r²SCAN single point, 9 runs: from 13 s (30 atoms, 48 k-points) to 11 min (30 atoms, 760 k-points) on 4 vCPUs, summing to 15 min.", "r²SCAN single point (30 atoms, 900 k-points): 4 s on one H100 GPU.", "r²SCAN relaxation in a fixed cell, 6 runs (cell with vacuum): from 25 s (90 atoms, 6 k-points, 7 steps) to 51 s (60 atoms, 6 k-points, 12 steps) on 16 vCPUs (AMD EPYC), summing to 3.6 min.", "r²SCAN single point with band energies, 3 runs (90 atoms, cell with vacuum): from 46 s (9 k-points, bands at 16 k-points) to 66 s (12 k-points, bands at 22 k-points) on 16 vCPUs (AMD EPYC), summing to 2.7 min.", "r²SCAN single point with band energies (30 atoms, 36 k-points, bands at 1 k-point): 18 s on 4 vCPUs (AMD EPYC).", "HSE06 single point with band energies (30 atoms, 36 k-points, bands at 1 k-point): 36 s on 16 vCPUs (AMD EPYC).", "HSE06 single point, 3 runs (60 atoms, cell with vacuum): from 7.0 min (4 k-points) to 8.6 min (6 k-points) on 16 vCPUs (AMD EPYC), summing to 23 min.", "Together these used 26 vCPU-hours and 4 s of an H100.", "These runs were for 6 cuts of its faces together."]}}